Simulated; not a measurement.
{"what": "Modifying a surface, as before an etch: added HF, on a rearranged form of bare anatase TiO₂(001)", "coverage": "4 HF molecules in the cell, which is 3.1 per nm², or 4/9 for each (1×1) cell of the unreconstructed face", "series": "The coverage changes, through 1, 2, 4, 7, 9 and 14 in the cell.", "method": "Plane-wave PAW DFT in our DFT code, with a smooth cutoff centred on 570 eV, a Γ-centred 2×2 mesh, a dipole correction, and Gaussian smearing of 0.02 eV, extrapolated to zero. Slabs and gases were relaxed in r²SCAN+rVV10. RPBE, rev-vdW-DF2 and HSE06 are single points on the r²SCAN+rVV10 structures and lattice, and of those only rev-vdW-DF2 has dispersion. The cell keeps the untreated lattice, so a modified layer can be strained. Energies have no zero-point, thermal or spin–orbit terms, and none is a barrier. Each slab's energy had a search for lower electronic states, spin-polarised ones included (a lighter one in HSE06). Each gas is the lowest of a few shapes, in each functional's own lowest spin, which needn't be the measured ground state.", "starting_surface": "Ti₃₆O₇₂, over 128.3 Å². The slab was cut from the bulk crystal, with 4 trilayers, of which the lowest 2 are held. Its back is bare and relaxed. This slab is the plain cut, which leaves out any reconstruction of the real clean face. An adsorbate can open its strained Ti–O–Ti bridges. All that, and any count in its name, describes the surface as it was first made. A further search with nothing added, on learned potentials and then in DFT, found a rearranged form, which is the start here. Its energy against the first, in eV a cell, is -0.79 in r²SCAN+rVV10, -2.06 in RPBE and -0.95 in rev-vdW-DF2. Back bonds broken: 8 Ti–O. New ones: 3 Ti–O. Atoms other than H, N, O, S and halogens that lie over 1.2 Å from the first places that they best match: 2 Ti (up to 2.6 Å). Its top, from which heights count, lies 1.7 Å above the first form's. A real surface needn't have this form.", "search": "Basin hopping with short anneals, on the learned potentials PET-MAD-XS and PET-MAD-S (1.6), which have no spin, tried 6,287 structures, with the added atoms on the surface, in its bonds and beneath it. From the lowest, 400 more were tried on another learned potential. The lowest from a search that began on the surface as it was first made was a start and a candidate too. The lowest structures at a lower coverage (repeated at other sites), at a neighbouring coverage (after a further search) and with other added elements were also tried here, first on a learned potential. The surface's own atoms could move, but none was added or lost. A structure didn't count if a molecule had come off (but for a hydride that hydrogen bonds hold), if two like added atoms had bonded, if one lay among the held atoms, or if it stood over 6 Å above the starting top. DFT calculated 21 of them and relaxed 18, with PET-MAD-S choosing the optimiser's steps. The lowest in this cell needn't be the real surface's form, nor one that it can reach.", "known_errors": "This surface's values haven't been checked against measurements. On elemental metals, r²SCAN+rVV10 overbound 14 measured adatoms by a mean 12% of their bonds (0.41 eV), and RPBE erred by 5%. Against nine measured enthalpies of reactions among main-group gases, the bare electronic energies were off by a mean 2% (0.16 eV) in r²SCAN+rVV10, 8% in RPBE, 5% in rev-vdW-DF2 and 2% in HSE06. Against four of tungsten's fluorides, which also lack spin–orbit coupling, r²SCAN+rVV10 overbound by a mean 7% (0.9 eV). Removal energies haven't been checked against measurements, and aren't etch rates. They can jump by several eV between coverages, with how well the hole heals. Of about 1,600 whose remaining atoms another calculation also reached, a fifth were over 10% lower with the rest in its lowest known form. RPBE's removal energies can be far below the others'. In one test each on Si, TiN and HfO₂, relaxing the slabs in RPBE at its own volume raised them by 1, 5 and 19% (up to 0.65 eV), which closed under a fifth of that difference. A second search, twice as hard and from another seed, ended over 0.05 eV a cell above or below the first in 3 of 78 plain overlayers, and in 33 of 76 rebuilt layers. Those 33 differed by a median 3% of the mean reaction energy (0.04 eV), and four by over 10%. On the same structures and one k-point, VASP differed from our DFT code by a mean 0.7% in both 173 reaction energies (0.01 eV) and 100 removal energies (0.03 eV). Lower structures can still have been missed. A rebuilt layer's shift of levels depends on the structure that its search ended in, which all the methods share. In 76 such layers a second search moved it by a mean 22% (0.24 eV) in r²SCAN+rVV10, and by up to 2 eV, with a change of sign. It moved 78 plain overlayers' shifts by a mean 4%, and seven of those by 0.05 to 0.5 eV.", "lowest_structure_in_r²SCAN+rVV10": "Back bonds broken in the cell: 4. Added atoms that lie beneath a neighbour, other than H on N, O or a halogen: 0. Atoms other than H, N, O, S and halogens that lie over 1.2 Å from the starting places that they best match: 2 Ti (up to 2.5 Å). Still whole: 0 of the 4 HF. New bonds among the surface's own atoms: 6 Ti–O. These changes count from the rearranged start. Of the back bonds of the surface as it was first made it breaks fewer (3), so some may only undo that rearrangement. Formed, and still on the surface: 1 H₂O (1 bonded to an atom of the surface).", "reaction_energies_eV (negative is downhill)": [{"reaction": "HF(g) → HF(surface, split or whole)", "mean_from_the_starting_surface": {"r²SCAN+rVV10": -2.06, "RPBE": -1.17, "rev-vdW-DF2": -1.78, "HSE06": -1.73}, "methods_on_its_sign": "they agree", "mean_from_2_to_4_in_the_cell": {"r²SCAN+rVV10": -1.91, "RPBE": -1.25, "rev-vdW-DF2": -1.66, "HSE06": -1.65}}], "taking_off_an_atom": {"about": "The energy to take one atom of the surface into the gas, alone or with ligands from within 5 Å. PET-MAD-S ranked up to 12 unlike atoms that have enough within that reach, mostly with only their own and the nearest others, and DFT relaxed what the easiest of those left behind. That had no further search, so each value is an upper bound on its reaction's energy in this cell. A lone atom was taken from a modified site. Bonds and moves are net changes, since a like atom can drop into the hole. Only these products were tried.", "from_this_surface": [{"leaves_as": "TiF₄(g)", "its_unpaired_electrons_in_r²SCAN+rVV10": 0, "energy_eV": {"r²SCAN+rVV10": 6.36, "RPBE": 4.07, "rev-vdW-DF2": 5.53, "HSE06": 5.64}, "methods_on_the_sign": "they agree", "bonds_cut": {"Ti–O": 5, "Ti–F": 5}, "net_bonds_gained_by_the_rest": {"Ti–O": 2}, "its_ligands": "It had none of its 4 ligands, and took 4 from other atoms.", "atoms_tried": 1, "largest_move_of_the_rest_Å": 1.71}, {"leaves_as": "H₂O(g)", "its_unpaired_electrons_in_r²SCAN+rVV10": 0, "energy_eV": {"r²SCAN+rVV10": 1.07, "RPBE": 0.1, "rev-vdW-DF2": 0.84, "HSE06": 0.57}, "methods_on_the_sign": "they agree", "bonds_cut": {"Ti–O": 1}, "net_bonds_gained_by_the_rest": {"Ti–F": -1}, "its_ligands": "It had 2 of its 2 ligands already.", "atoms_tried": 12, "largest_move_of_the_rest_Å": 2.12}]}, "the_modified_layer": {"about": "All in r²SCAN+rVV10, as means over each group. For the surface's own atoms, two numbers are the values before and after the modification. Bonds are judged by distance. A back bond joins two of the starting surface's atoms, other than H and terminal groups, and counts as broken once it's 25% longer or another atom has gone into it. ICOHP (more negative for a stronger covalent bond, and not a bond energy) and the bond order ICOBI come from our DFT code's own, still provisional projection, and compare only between bonds of the same elements. Bader's charges are left out where their basins are in doubt. Löwdin's depend on the projection, and show only trends.", "added_atoms": [{"atoms": "3 F, bonded to 1 Ti", "height_over_those_Å": 1.58, "Bader_charge_e": -0.67, "Löwdin_charge_e": -0.45, "F–Ti": {"length_Å": 1.811, "ICOHP_eV": -5.41, "ICOBI": 0.76}}, {"atoms": "1 F, bonded to 2 Ti", "height_over_those_Å": -0.19, "Bader_charge_e": -0.77, "Löwdin_charge_e": -0.57, "F–Ti": {"length_Å": 2.105, "range_Å": [2.03, 2.17], "ICOHP_eV": -2.49, "ICOBI": 0.29}}, {"atoms": "4 H, bonded to 1 O", "height_over_those_Å": 0.22, "Bader_charge_e": 0.65, "Löwdin_charge_e": 0.43, "H–O": {"length_Å": 0.974, "ICOHP_eV": -9.33, "ICOBI": 0.74}}], "lowest_and_highest_added_atom_over_the_starting_top_Å": [-2.37, 0.3], "mean_distance_to_the_nearest_like_added_atom_Å": {"H": 2.98, "F": 3.6}, "the_surface's_atoms": [{"atoms": "2 O, bonded to 1 H of the added atoms", "rise_Å": 0.8, "Bader_charge_e": [-1.13, -1.15], "change_of_Löwdin_charge_e": 0.06, "back_bonds_an_atom": {"before": 2.0, "kept": 1.0, "broken": 1.0}, "kept_back_bonds": {"to": "Ti", "length_Å": [1.796, 1.769], "ICOHP_eV": [-6.73, -6.95], "ICOBI": [1.19, 1.206]}}, {"atoms": "1 O, bonded to 2 H of the added atoms", "rise_Å": -0.26, "Bader_charge_e": [-1.08, -1.21], "change_of_Löwdin_charge_e": 0.0, "back_bonds_an_atom": {"before": 2.0, "kept": 1.0, "broken": 1.0}, "kept_back_bonds": {"to": "Ti", "length_Å": [1.838, 2.116], "ICOHP_eV": [-5.74, -2.84], "ICOBI": [0.966, 0.37]}}, {"atoms": "3 Ti, bonded to 1 F of the added atoms", "rise_Å": -0.34, "Bader_charge_e": [2.29, 2.35], "change_of_Löwdin_charge_e": 0.04, "back_bonds_an_atom": {"before": 4.7, "kept": 4.0, "broken": 0.7, "new": {"O": 0.3}}, "kept_back_bonds": {"to": "O", "length_Å": [1.884, 1.922], "ICOHP_eV": [-5.11, -4.69], "ICOBI": [0.824, 0.726]}}, {"atoms": "1 Ti, bonded to 2 F of the added atoms", "rise_Å": 0.11, "Bader_charge_e": [2.32, 2.4], "change_of_Löwdin_charge_e": 0.07, "back_bonds_an_atom": {"before": 5.0, "kept": 4.0, "broken": 1.0}, "kept_back_bonds": {"to": "O", "length_Å": [1.911, 1.952], "ICOHP_eV": [-4.63, -4.32], "ICOBI": [0.705, 0.672]}}], "broken_back_bonds_in_the_cell": 4}, "levels_eV": {"about": "The edges are the highest filled and lowest empty levels on the mesh, from the vacuum over the top face. The whole slab's are often states of its untreated back, so the upper half's take only levels with a third or more of their weight above about the starting slab's middle, and can jump by 1 eV or more as a level crosses that share. They are a thin slab's, which may be surface states, and aren't the bulk's ionisation energy or electron affinity.", "edges": {"r²SCAN+rVV10": {"before": {"whole_slab": [-7.1, -4.71], "upper_half": [-7.31, -4.43]}, "after": {"whole_slab": [-7.47, -5.14], "upper_half": [-7.88, -5.14]}}, "HSE06": {"before": {"whole_slab": [-7.83, -4.29], "upper_half": [-8.03, -4.0]}, "after": {"whole_slab": [-8.25, -4.79], "upper_half": [-8.66, -4.79]}}}, "rise_of_the_vacuum_level_over_the_held_atoms'_potential": {"r²SCAN+rVV10": 0.37, "RPBE": 0.35, "rev-vdW-DF2": 0.32, "HSE06": 0.42}}, "other_structures": {"others_that_r²SCAN+rVV10_relaxed_to_within_0.01_to_0.2_eV_a_cell": 3, "some_with_other_sites_or_bonds (which needn't be the next lowest)": [{"r²SCAN+rVV10_energy_above_this_one_eV_a_cell": 2.27, "added_atoms": "4 H bonded to 1 O; 3 F bonded to 1 Ti; 1 F bonded to 2 Ti. Broken bonds of the surface's own: 0. New ones: 1."}]}, "structure": {"about": "Relaxed in r²SCAN+rVV10, in Cartesian Å, and without its 54 deepest atoms.", "cell": [[11.325, 0.0, 0.0], [0.0, 11.325, 0.0], [0.0, 0.0, 28.0]], "added": ["H 0.92 5.80 12.15", "H 0.28 7.14 11.61", "F 0.10 9.04 11.45", "H 7.54 0.33 11.38", "H 3.76 4.15 11.38", "F 7.50 10.01 11.20", "F 3.74 2.49 11.20", "F 11.26 7.49 9.48"], "others": ["O 0.23 6.16 11.59", "O 3.72 5.11 11.24", "O 7.55 1.30 11.22", "O 7.49 3.97 10.26", "O 3.73 7.75 10.24", "O 7.60 7.36 10.21", "O 3.82 11.15 10.20", "O 0.05 3.72 10.08", "O 11.29 0.11 10.04", "Ti 11.30 9.65 9.75", "Ti 7.52 2.26 9.74", "Ti 3.75 6.03 9.72", "Ti 3.79 1.50 9.68", "Ti 7.57 9.03 9.68", "Ti 0.02 5.46 9.60", "Ti 7.53 5.63 9.51", "Ti 3.77 9.42 9.50", "Ti 11.31 1.91 9.50", "O 9.40 9.47 9.28", "O 5.62 1.94 9.27", "O 1.93 1.86 9.24", "O 9.41 1.98 9.24", "O 5.71 9.38 9.23", "O 1.90 5.67 9.23", "O 1.85 9.49 9.23", "O 5.62 5.72 9.23", "O 9.45 5.58 9.22", "O 7.51 1.93 7.72", "O 7.57 9.24 7.69", "O 3.79 1.68 7.68", "O 3.76 5.73 7.68", "O 11.29 9.53 7.67", "O 11.32 1.87 7.65", "O 3.77 9.39 7.64", "O 0.02 5.44 7.64", "O 7.54 5.61 7.64", "Ti 9.45 9.40 7.28", "Ti 5.66 1.85 7.28", "Ti 9.35 1.85 7.28", "Ti 1.79 9.40 7.28", "Ti 1.90 5.62 7.27", "Ti 1.95 1.85 7.27", "Ti 5.73 9.40 7.26", "Ti 5.59 5.63 7.26", "Ti 9.48 5.62 7.26", "O 5.75 11.28 6.87", "O 9.34 11.29 6.87", "O 5.58 3.74 6.87", "O 9.51 7.50 6.87", "O 1.80 7.52 6.87", "O 2.00 3.72 6.86", "O 1.88 11.29 6.85", "O 5.65 7.51 6.85", "O 9.39 3.73 6.84"]}, "run_times": ["r²SCAN+rVV10 relaxation of the starting surface in our DFT code, with other functionals' single points, 2 runs (108 atoms): 575 to 1,186 s each on 16 vCPUs (AMD EPYC, AMD EPYC 9755).", "r²SCAN+rVV10 relaxations of a gas in our DFT code, with other functionals' single points, 3 runs (2 to 5 atoms): 167 to 1,851 s each on 8 vCPUs (AMD EPYC).", "relaxations with the treatment undone, on the learned potential PET-MAD-S (1.6): 58 s on 16 vCPUs (AMD EPYC 9755).", "HSE06 single points in our DFT code, from r²SCAN+rVV10's states, 2 runs (108 to 116 atoms): 47 to 125 s each on one H100.", "basin hopping on the learned potentials PET-MAD-XS and PET-MAD-S (1.6), 3 runs (116 atoms): 1,541 to 2,186 s each on 16 vCPUs (AMD EPYC, Intel Xeon).", "random changes to structures, with no calculation, 2 runs: 9 s each on 4 vCPUs (AMD EPYC).", "relaxations with a learned potential, and not DFT, 6 runs (116 atoms): 2 to 32 s each on one shared H100.", "r²SCAN+rVV10 relaxations of a coverage's candidates in our DFT code, with other functionals' single points (116 atoms): 5,529 s on 16 vCPUs (AMD EPYC 9755).", "r²SCAN+rVV10 relaxations of the surfaces that products leave behind, in our DFT code, with other functionals' single points (111 atoms): 2,796 s on 16 vCPUs (Intel Xeon 6975P-C)."]}